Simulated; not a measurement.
{"formula": "PtAl2", "space_group": "Fm-3m", "property": "phonon spectrum", "method": {"name": "harmonic phonons by finite displacements in r²SCAN", "program": "The DFT code for the forces and phonopy 4.13 for the interpolation, with our own scripts for the force constants and sums", "known_error": "In our tests on crystals that r²SCAN makes metals without moments, the entropy at 298 K was typically 2% from the measured one and at worst 13% too low (13 crystals), the highest optical frequency at Γ, without any longitudinal shift, typically 4% and at worst 14% (14), and the zone's boundary wasn't tested."}, "notes": ["The force constants are from frozen waves at 8 distinct wavevectors, on a superlattice that is at least 16 Å across.", "The electrons are smeared by 0.15 eV, which weakens any anomaly that comes from the Fermi surface.", "The sums over the modes are given whether or not the crystal survives to each temperature, and leave out anharmonicity, thermal expansion and the electrons' part.", "The k-points can move a metal's low modes far: in our tests a denser mesh raised one by half in one metal, and made a large imaginary one real in another.", "An instability that the Fermi surface causes between the calculated wavevectors could be missed, as could a weak one to a uniform strain.", "The Debye temperature is that of a Debye spectrum with the same mean frequency, and can lie far from the usual one, which rests on the sound waves.", "The dispersion's lines are in the reciprocal axes of the conventional cell, and run from Γ up to the wave that doubles the primitive cell. A point with * is interpolated, which is least sure for the lowest branches, and can make a real mode imaginary.", "The values leave out spin–orbit coupling."], "structure": {"cell": {"a": 5.904}, "sites": [["Pt", "4a", 0, 0, 0], ["Al", "8c", 0.25, 0.25, 0.25]], "relaxed_in": "r²SCAN", "starting_structure": "a measured one from the Crystallography Open Database"}, "values": {"has_imaginary_modes": false, "highest_frequency_cm-1": 330, "optical_frequencies_at_gamma_cm-1": [238, 238, 238, 298, 298, 298], "frequencies_at_zone_boundary_cm-1": {"L": [73, 73, 140, 267, 267, 270, 270, 272, 274], "X": [108, 108, 139, 208, 235, 235, 308, 308, 328]}, "dispersion_cm-1": {"(ζ, 0, 0)": {"ζ = 0": [0, 0, 0, 238, 238, 238, 298, 298, 298], "ζ = 1/4*": [34, 34, 63, 238, 238, 247, 282, 301, 301], "ζ = 1/2": [68, 68, 103, 236, 236, 248, 274, 304, 304], "ζ = 3/4*": [97, 97, 128, 219, 234, 234, 307, 307, 309], "ζ = 1": [108, 108, 139, 208, 235, 235, 308, 308, 328]}, "(ζ, ζ, 0)": {"ζ = 0": [0, 0, 0, 238, 238, 238, 298, 298, 298], "ζ = 1/4*": [38, 45, 87, 237, 246, 249, 284, 287, 303], "ζ = 1/2": [67, 87, 120, 228, 261, 266, 267, 283, 311], "ζ = 3/4*": [97, 105, 124, 212, 245, 245, 295, 301, 326], "ζ = 1": [108, 108, 139, 208, 235, 235, 308, 308, 328]}, "(ζ, ζ, ζ)": {"ζ = 0": [0, 0, 0, 238, 238, 238, 298, 298, 298], "ζ = 1/8*": [27, 27, 58, 240, 240, 240, 295, 296, 296], "ζ = 1/4": [50, 50, 101, 246, 246, 251, 286, 289, 289], "ζ = 3/8*": [66, 66, 129, 256, 256, 264, 279, 281, 281], "ζ = 1/2": [73, 73, 140, 267, 267, 270, 270, 272, 274]}}, "density_of_states": {"bin_width_cm-1": 20, "percent_of_modes": [0, 1, 3, 8, 8, 6, 8, 0, 0, 0, 3, 11, 14, 11, 14, 11, 2]}, "mean_frequency_cm-1": 210, "mean_frequency_by_element_cm-1": {"Pt": 108, "Al": 262}, "debye_temperature_of_the_mean_frequency_K": 404, "widest_gap_cm-1": 68, "branch_groups": [{"branches": 3, "range_cm-1": [0, 140], "kinetic_energy_percent": {"Pt": 92}}, {"branches": 6, "range_cm-1": [208, 330], "kinetic_energy_percent": {"Al": 96}}], "zero_point_energy_meV_per_atom": 39.1, "vibrational_free_energy_meV_per_atom": {"50 K": 39, "100 K": 36, "200 K": 20, "298 K": -5, "600 K": -124, "1000 K": -341}, "vibrational_entropy_J_per_K_mol_atoms": {"50 K": 2.8, "100 K": 8.8, "200 K": 20.4, "298 K": 29.0, "600 K": 45.5, "1000 K": 58.1}, "isochoric_heat_capacity_J_per_K_mol_atoms": {"50 K": 5.3, "100 K": 12.6, "200 K": 20.3, "298 K": 22.6, "600 K": 24.3, "1000 K": 24.7}, "isochoric_specific_heat_at_298_K_J_per_g_K": 0.273, "mean_on_site_force_constant_N_per_m": {"Pt": 167, "Al": 113}, "rms_displacement_along_one_axis_at_298_K_Å": {"Pt": 0.076, "Al": 0.084}, "rms_displacement_along_one_axis_at_0_K_Å": {"Pt": 0.031, "Al": 0.051}}, "ground_state": {"method": "r²SCAN", "program": "dft", "energy_above_hull_meV_per_atom": 0, "magnetic_order": "none"}, "notes_on_the_results": {"notes": ["The zone's boundary is listed only where a wave doubles the cell. The softest mode there has 90% of its kinetic energy on Pt and 10% on Al, and moves the atoms mostly across the wavevector. Pt moves furthest."]}, "run_times": {"this_property": ["r²SCAN single point (3 atoms, 16×16×16 k-mesh): 3 s on 4 vCPUs (AMD EPYC).", "r²SCAN single point, 14 runs: from 10 s (3 atoms, 16×16×16 k-mesh) to 82 s (12 atoms, 1,024 k-points) on 16 vCPUs, summing to 8.6 min.", "phonopy, phonon spectrum and thermal properties from given force constants (3 atoms): 3 s on 4 vCPUs (AMD EPYC).", "phonopy, phonon density of states from given force constants (3 atoms): 2 s on 4 vCPUs (AMD EPYC).", "phonopy, phonon dispersion from given force constants (3 atoms): 2 s on 4 vCPUs (AMD EPYC).", "Together these used 2.3 vCPU-hours."]}}